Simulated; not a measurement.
{"formula": "RbLiGd2S4", "space_group": "Cmcm", "property": "refractive index and optical absorption", "method": {"name": "r²SCAN by independent particles, moved to HSE06's gap, without excitons, local fields, phonons or spin–orbit coupling", "program": "dft", "known_error": "We have no test on magnets, and in our tests on 54 other crystals with direct gaps over 1.2 eV, it missed the refractive index measured below the gap by 3% on average."}, "notes": ["In a magnet one shift for all transitions is crude, and those within an ion's own shell, which colour many such crystals, are missing. r²SCAN misplaces the f levels of Gd, so the transitions from or to them are unreliable.", "The onsets share the error of HSE06's gap. In our tests on 150 semiconductors to which it gave 1 to 4 eV, HSE06 missed the measured gap by 0.3 eV on average, and was up to about 1 eV too narrow in ionic ones.", "Coordinates of k are in the reciprocal axes of the conventional cell.", "The remaining notes are on the crystal's structure and ground state.", "The gap in r²SCAN is typically 20 to 30% too narrow, by our tests.", "r²SCAN can choose the wrong magnetic order, or give one to a crystal that really has none."], "structure": {"cell": {"a": 4.083, "b": 13.694, "c": 14.069}, "sites": [["Rb", "4c", 0, 0.1063, 0.25], ["Li", "4c", 0, 0.8301, 0.25], ["Gd", "8f", 0, 0.366, 0.0604], ["S", "4a", 0, 0, 0], ["S", "4c", 0, 0.4185, 0.25], ["S", "8f", 0, 0.2601, 0.6062]], "relaxed_in": "r²SCAN", "starting_structure": "a guess, made by putting other elements into another crystal's structure, and relaxing or resizing it with learned potentials"}, "values": {"refractive_index_at_long_wavelengths": 2.24, "electronic_permittivity": 5.01, "refractive_index_at_589_nm": 2.36, "refractive_index_at_589_nm_by_polarisation": {"along a": 2.39, "along b": 2.32, "along c": 2.36}, "birefringence_at_long_wavelengths": 0.051, "birefringence_at_589_nm": 0.068, "abbe_number": 13, "onset_of_direct_absorption_at_1_per_μm_eV": 3.22, "onset_above_band_gap_eV": 0.4, "onset_of_direct_absorption_at_10_per_μm_eV": 3.71, "direct_absorption_at_589_nm_per_μm": 0, "efficiency_of_an_ideal_solar_cell_0.5_μm_thick_by_direct_absorption_percent": 2.7}, "ground_state": {"method": "r²SCAN", "program": "dft", "energy_above_hull_meV_per_atom": 0, "magnetic_order": "antiferromagnetic"}, "notes_on_the_results": {"notes": ["Every transition is moved up by 0.55 eV, which makes the least direct gap 2.87 eV, as in HSE06. The band gap in HSE06 is 2.82 eV, and without phonons nothing is absorbed between the two.", "The transition across r²SCAN's least direct gap, at a point near k = (0, 1, 0.33), is forbidden or nearly so: its Kane energy 2|p|²/m is under 0.01 eV. The first transition at that point whose mean Kane energy is 1 eV or more lies 0.68 eV higher.", "Direct absorption that is under 1 per μm, but can still matter in a thick piece, begins at the least direct gap of 2.87 eV.", "Some polarisation reaches 1 per μm at 3.20 eV, and at 3.43 eV all of them do, a spread of 0.23 eV. By axis, it is first reached at 3.20 eV along a, 3.34 eV along b and 3.43 eV along c.", "Up to 10 eV, the mean ε₂, smoothed by 0.1 eV, has peaks of 6.4 at 5.0 eV, 6.2 at 6.3 eV and 5.9 at 8.6 eV.", "Sunlight (AM1.5G) offers 2.9 mA/cm² above the band gap of 2.82 eV, of which a film 500 nm thick on a mirror, with no reflection at its front, absorbs 1.2 by direct transitions. With only the radiative loss of a perfect absorber with that gap, a film's efficiency would be 2.7%."]}, "run_times": {"this_property": ["HSE06 single point with band energies (16 atoms, 24 k-points, bands at 5 k-points, spin-polarised): 52 s on 16 vCPUs (Intel Xeon).", "r²SCAN single point with independent-particle optics (16 atoms, 96 k-points, 192 bands, k·p interpolation between the k-points, spin-polarised): 2.1 min on 16 vCPUs (Intel Xeon).", "r²SCAN single point with independent-particle optics (16 atoms, 96 k-points, 1 k-point for the optics, 76 empty bands, spin-polarised): 2.0 min on 16 vCPUs (Intel Xeon).", "Together these used 80 vCPU-minutes."]}}